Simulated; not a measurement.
{"formula": "Li6O(PO4)Cl", "space_group": "F-43m", "property": "phonon spectrum", "method": {"name": "harmonic phonons by finite displacements in r²SCAN", "program": "Our DFT code for the forces and phonopy 4.13 for the interpolation, with our own scripts for the force constants and sums", "known_error": "In our tests of r²SCAN, 11 of 136 crystals with a measured structure had an imaginary mode, and in 7 crystals whose lowest mode was at 20i to 73i cm⁻¹, VASP's lay within 9 cm⁻¹ of it."}, "notes": ["The force constants are from frozen waves at 8 distinct wavevectors, on a superlattice that is at least 23 Å across.", "The LO–TO splitting is from Born charges and ε∞ found by perturbation theory in our DFT code with r²SCAN.", "The optical frequencies at Γ are without the shift of the longitudinal modes.", "The zone's boundary is listed only where a wave doubles the cell.", "The dispersion's lines are in the reciprocal axes of the conventional cell, and run from Γ up to the wave that doubles the primitive cell. At ζ = 0 the longitudinal modes have their shift for that direction.", "A negative frequency is an imaginary one.", "The remaining notes are on the crystal's structure and ground state.", "The gap in r²SCAN is typically 20 to 30% too narrow, by our tests."], "caution": "Some of these results are doubtful; see the notes after them.", "values": {"has_imaginary_modes": true, "most_imaginary_frequency_cm-1": -99, "most_imaginary_at": "Γ", "highest_frequency_cm-1": 1097, "optical_frequencies_at_gamma_cm-1": [-99, -99, -99, 66, 66, 66, 222, 222, 222, 229, 229, 229, 371, 371, 371, 378, 378, 497, 497, 497, 505, 505, 505, 513, 513, 530, 530, 530, 618, 638, 638, 638, 938, 1040, 1040, 1040], "highest_longitudinal_frequency_at_gamma_cm-1": 1094, "frequencies_at_zone_boundary_cm-1": {"L": [-80, 22, 22, 55, 55, 127, 133, 133, 192, 192, 213, 215, 263, 266, 266, 348, 348, 412, 416, 416, 449, 449, 496, 496, 496, 515, 523, 523, 550, 550, 575, 602, 625, 625, 673, 942, 1040, 1040, 1097], "X": [-65, 30, 30, 92, 92, 115, 173, 173, 180, 180, 222, 248, 255, 255, 263, 360, 360, 360, 401, 447, 458, 458, 461, 506, 522, 522, 533, 538, 542, 542, 548, 620, 620, 635, 656, 944, 1040, 1040, 1088]}, "dispersion_cm-1": {"(ζ, 0, 0)": {"ζ = 0": [-99, -99, -99, 0, 0, 0, 66, 66, 140, 222, 222, 222, 229, 229, 252, 371, 371, 378, 378, 389, 497, 497, 497, 505, 505, 505, 513, 513, 530, 530, 618, 635, 638, 638, 654, 938, 1040, 1040, 1094], "ζ = 1/2": [-84, -49, -49, 54, 54, 106, 106, 122, 141, 205, 205, 235, 252, 252, 272, 363, 363, 363, 386, 439, 472, 476, 476, 482, 518, 518, 522, 526, 534, 534, 590, 630, 630, 639, 657, 941, 1040, 1040, 1092], "ζ = 1": [-65, 30, 30, 92, 92, 115, 173, 173, 180, 180, 222, 248, 255, 255, 263, 360, 360, 360, 401, 447, 458, 458, 461, 506, 522, 522, 533, 538, 542, 542, 548, 620, 620, 635, 656, 944, 1040, 1040, 1088]}, "(ζ, ζ, 0)": {"ζ = 0": [-99, -99, -99, 0, 0, 0, 66, 66, 140, 222, 222, 222, 229, 229, 252, 371, 371, 378, 378, 389, 497, 497, 497, 505, 505, 505, 513, 513, 530, 530, 618, 635, 638, 638, 654, 938, 1040, 1040, 1094], "ζ = 1/2": [-77, 30, 42, 70, 81, 114, 128, 130, 179, 201, 208, 231, 250, 264, 271, 339, 359, 375, 421, 437, 453, 458, 481, 485, 508, 519, 521, 535, 547, 547, 579, 604, 626, 626, 669, 942, 1040, 1045, 1090], "ζ = 1": [-65, 30, 30, 92, 92, 115, 173, 173, 180, 180, 222, 248, 255, 255, 263, 360, 360, 360, 401, 447, 458, 458, 461, 506, 522, 522, 533, 538, 542, 542, 548, 620, 620, 635, 656, 944, 1040, 1040, 1088]}, "(ζ, ζ, ζ)": {"ζ = 0": [-99, -99, -99, 0, 0, 0, 66, 66, 140, 222, 222, 222, 229, 229, 252, 371, 371, 378, 378, 389, 497, 497, 497, 505, 505, 505, 513, 513, 530, 530, 618, 635, 638, 638, 654, 938, 1040, 1040, 1094], "ζ = 1/4": [-90, -64, -64, 53, 53, 84, 84, 114, 150, 210, 210, 219, 251, 251, 269, 352, 352, 399, 401, 401, 472, 472, 497, 502, 502, 507, 522, 522, 538, 538, 594, 620, 632, 632, 667, 940, 1040, 1040, 1095], "ζ = 1/2": [-80, 22, 22, 55, 55, 127, 133, 133, 192, 192, 213, 215, 263, 266, 266, 348, 348, 412, 416, 416, 449, 449, 496, 496, 496, 515, 523, 523, 550, 550, 575, 602, 625, 625, 673, 942, 1040, 1040, 1097]}}, "density_of_states": {"bin_width_cm-1": 100, "percent_of_modes": [9, 11, 14, 8, 15, 18, 10, 0, 0, 3, 8], "percent_imaginary": 4.0}, "mean_frequency_cm-1": null, "zero_point_energy_meV_per_atom": null, "vibrational_entropy_J_per_K_mol_atoms": null, "isochoric_heat_capacity_J_per_K_mol_atoms": null}, "structure": {"cell": {"a": 8.207}, "sites": [["Li", "24f", 0.2334, 0, 0], ["P", "4c", 0.25, 0.25, 0.25], ["O", "4a", 0, 0, 0], ["O", "16e", 0.3586, 0.3586, 0.3586], ["Cl", "4d", 0.75, 0.75, 0.75]], "relaxed_in": "r²SCAN", "starting_structure": "a calculated one from the Materials Project"}, "ground_state": {"method": "r²SCAN", "program": "our DFT code", "energy_above_hull_meV_per_atom": 5, "magnetic_order": "none"}, "notes_on_the_results": {"notes": ["There are imaginary modes at 8 of the 8 wavevectors that were calculated. The lowest calculated mode is 99i cm⁻¹ at Γ. It has 97% of its kinetic energy on Li. Li moves furthest. So the crystal would distort at 0 K, unless zero-point motion prevents it. Heat can make such a structure stable, which harmonic phonons can't show.", "The sums over the modes don't count as values, since they need every mode to be real. With every imaginary mode, which is 4.0% of all, taken as a real one of the same size, the sums over the zone give a mean frequency of 423 cm⁻¹, a zero-point energy of 78.6 meV per atom, and at 298 K an entropy of 19.2 and a heat capacity of 17.5 J/(K·mol of atoms). The lowest gap in the spectrum runs from 275 to 339 cm⁻¹."]}, "run_times": {"this_property": ["Our DFT code, r²SCAN single point, 23 runs: from 6 s (13 atoms, 4×4×4 k-mesh) to 18 s (26 atoms, 32 k-points) on 4 vCPUs (AMD EPYC), summing to 4.2 min.", "Our DFT code, r²SCAN single point, 57 runs (52 atoms, 16 k-points): 7 to 14 s each on 16 vCPUs (AMD EPYC), summing to 11 min.", "Our DFT code, r²SCAN DFPT permittivity and Born charges with their ground state (13 atoms, 4×4×4 k-mesh, further k-points of its own for the field's response): 8 s on 4 vCPUs (AMD EPYC).", "phonopy, phonon spectrum and thermal properties from given force constants (13 atoms): 6 s on 4 vCPUs (AMD EPYC).", "phonopy, phonon density of states from given force constants (13 atoms): 4 s on 4 vCPUs (AMD EPYC).", "phonopy, phonon dispersion from given force constants (13 atoms): 3 s on 4 vCPUs (AMD EPYC).", "Together these used 3.2 vCPU-hours."]}}